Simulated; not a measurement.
{"formula": "ScTiPt2", "space_group": "Pmma", "property": "relaxed structure and formation energy", "method": {"name": "r²SCAN", "program": "our DFT code", "known_error": "On alloys and other crystals with few anions or none in our tests, it missed measured formation enthalpies by 0.05 eV per atom and volumes by 1.5% on average. Its competing phases and elements may have used any of our builds. Put on one zero, their energies agreed within 0.13 meV per atom in nine of ten, but about one magnetic run in fifty ended in another state."}, "notes": ["A learned potential took the relaxation's first steps, and DFT finished it. No distortion of lower symmetry was looked for, except any that an order of spins or orbitals brings, so the crystal may be unstable against one.", "The values with spin–orbit coupling rest on a further run, with no atom moved and the spins started along c. All the others leave it out. In our tests on six compounds, our DFT code and VASP differed by 0.01 eV per atom on average in the coupling's effect on the formation energy.", "The hull is built from a list of measured and predicted phases of these elements, in the same method. Most of those were relaxed by a learned potential and then loosely by DFT, which in a few left the potential's cell as it was.", "In our tests the cohesive energies of 22 transition metals missed by 0.4 eV per atom on average, and a compound carries its elements' errors in proportion.", "The states at the Fermi level are averaged over about 0.1 eV.", "The formation energy is relative to hcp Sc (ferromagnetic in r²SCAN, unlike the real metal; the moments lower that metal by about 40 meV per Sc atom), ω-Ti (lower in r²SCAN than its usual form) and fcc Pt.", "Our list of phases has no other structure of this formula, so none was compared."], "caution": "Some of these results are doubtful; see the notes after them.", "structure": {"cell": {"a": 6.879, "b": 2.893, "c": 6.653}, "sites": [["Sc", "2e", 0.25, 0, 0.0112], ["Ti", "2e", 0.25, 0, 0.4625], ["Pt", "4j", 0.0355, 0.5, 0.727]], "relaxed_in": "r²SCAN", "before_relaxation": {"source": "a calculated one from the Alexandria database", "space_group": "Pmma", "cell": {"a": 6.886, "b": 2.914, "c": 6.701}, "sites": [["Sc", "2e", 0.25, 0, 0.0119], ["Ti", "2e", 0.25, 0, 0.4641], ["Pt", "4j", 0.034, 0.5, 0.7276]]}}, "values": {"formation_energy_eV_per_atom": -1.114, "energy_above_hull_meV_per_atom": 56, "cohesive_energy_eV_per_atom": 6.13, "band_gap_eV": 0.0, "states_at_fermi_level_per_eV_per_atom": 0.58, "unenhanced_sommerfeld_coefficient_mJ_per_K2_per_mol_of_atoms": 1.36, "density_g_per_cm3": 12.12, "volume_Å3_per_atom": 16.55, "magnetic_order": "antiferromagnetic", "kind_of_order_is_decided_in_this_method": false, "net_moment_μB_per_formula_unit": 0.0, "formation_energy_with_spin_orbit_eV_per_atom": -1.102, "band_gap_with_spin_orbit_eV": 0.0, "states_at_fermi_level_with_spin_orbit_per_eV_per_atom": 0.56, "dimensions_of_bonding": 3, "is_polar": false, "nearest_neighbours_Å": {"Ti–Pt": 2.71, "Sc–Pt": 2.8}, "neighbours": {"Sc": "8 Pt (4 at 2.80 and 4 at 3.00 Å), 4 Sc (2 at 2.89 and 2 at 3.44 Å) and 1 Ti at 3.00 Å", "Ti": "8 Pt (4 at 2.71 and 4 at 2.75 Å), 4 Ti (2 at 2.89 and 2 at 3.48 Å) and 1 Sc at 3.00 Å", "Pt": "4 Ti (2 at 2.71 and 2 at 2.75 Å), 4 Sc (2 at 2.80 and 2 at 3.00 Å) and 4 Pt (2 at 2.89, 1 at 2.95 and 1 at 3.06 Å) [anticuboctahedron]"}, "lowest_mixture_of_other_formulas": [{"formula": "Sc2TiPt3", "space_group": "Immm", "share_of_atoms": 0.75, "formation_energy_eV_per_atom": -1.225, "structure_is_from": "Alexandria"}, {"formula": "TiPt", "space_group": "P2_1/m", "share_of_atoms": 0.25, "formation_energy_eV_per_atom": -1.005, "structure_is_by_analogy": true}], "energy_above_that_mixture_meV_per_atom": 56}, "notes_on_the_results": {"notes": ["The magnetic order is undecided, since the lowest states are too close to rank with confidence. DFT often gives a metal weak moments that the real one lacks, so this one's may not be real."]}, "run_times": {"relaxation_and_ground_state": ["The learned potential PET-MAD, first guess at the structure, which DFT may not use (8 atoms): 16 s on 4 vCPUs (AMD EPYC).", "Our DFT code, r²SCAN single point, 7 runs (8 atoms): from 12 s (240 k-points, light settings) to 26 s (240 k-points, spin-polarised, light settings) on 4 vCPUs (AMD EPYC), summing to 2.2 min.", "Our DFT code, r²SCAN single point, 11 runs (spin-polarised): from 11 s (16 atoms, 120 k-points, light settings) to 26 s (8 atoms, 672 k-points) on 16 vCPUs (AMD EPYC), summing to 3.0 min.", "Our DFT code, r²SCAN relaxation, 3 runs (8 atoms, spin-polarised): from 18 s (288 k-points, 6 steps) to 37 s (672 k-points, 4 steps) on 16 vCPUs (AMD EPYC), summing to 79 s.", "Our DFT code, r²SCAN single point (16 atoms, 160 k-points, spin-polarised, light settings): 34 s on 16 vCPUs (AMD EPYC).", "Our DFT code, r²SCAN single point with band energies (8 atoms, 672 k-points, bands at 300 k-points, spin-polarised): 31 s on 16 vCPUs (AMD EPYC).", "Our DFT code, r²SCAN single point with density of states (8 atoms, 162 k-points, 1,296-point k-mesh for the density of states, spin-polarised): 22 s on 16 vCPUs (AMD EPYC).", "Our DFT code, r²SCAN+SOC single point with density of states (8 atoms, 162 k-points, 1,296-point k-mesh for the density of states): 56 s on 16 vCPUs (AMD EPYC).", "Together these used 2.0 vCPU-hours."]}}